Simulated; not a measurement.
{"formula": "NaLi2NpBr8", "space_group": "P-1", "property": "band gap", "method": {"name": "HSE06, without phonons or spin–orbit coupling", "program": "dft", "known_error": "We have no test on such magnets, and in our tests on four magnetic dioxides of actinides HSE06 missed the measured gap by 0.3 eV on average."}, "notes": ["Whether the gap is direct is judged in the zone of the magnetic cell, which is twice as large as the crystal's primitive cell and folds its bands.", "Spin–orbit coupling, which is left out, splits a partly filled f shell, and may change this gap markedly.", "The remaining notes are on the crystal's structure and ground state.", "A partly filled 5f shell has several states in r²SCAN, and a calculation can end in one that is up to 0.1 eV per atom above the lowest, with another gap and another ranking of the magnetic orders.", "The ground state's moments on neptunium are the spins alone, without the orbital moments that spin–orbit coupling brings. The real moments on neptunium, and their order, may be quite different, or they may vanish.", "r²SCAN puts the filled 5f levels of neptunium too high and the empty ones too low, so the real gap may be much wider than r²SCAN's, as it was by 1.5 to 2 eV in our tests of three dioxides.", "r²SCAN+rVV10 can choose the wrong magnetic order, or give one to a crystal that really has none."], "caution": "The crystal's structure or ground state is in some doubt; see the notes after the results.", "values": {"band_gap_eV": 1.16, "gap_type": "indirect", "least_direct_gap_eV": 1.23, "band_gap_with_spin_orbit_eV": null}, "structure": {"cell": {"a": 6.664, "b": 6.766, "c": 8.528, "alpha": 72.92, "beta": 90.77, "gamma": 77.89}, "sites": [["Na", "1a", 0, 0, 0], ["Li", "2i", 0.4507, 0.3511, 0.1591], ["Np", "1b", 0, 0, 0.5], ["Br", "2i", 0.0849, 0.2676, 0.2095], ["Br", "2i", 0.1338, 0.2253, 0.6693], ["Br", "2i", 0.3771, 0.7508, 0.5394], ["Br", "2i", 0.401, 0.7388, 0.0783]], "relaxed_in": "r²SCAN+rVV10", "starting_structure": "a calculated one from the Alexandria database"}, "ground_state": {"method": "r²SCAN+rVV10", "program": "dft", "energy_above_hull_meV_per_atom": 92, "band_gap_eV": 0.66, "band_gap_with_spin_orbit_eV": 0.6, "magnetic_order": "antiferromagnetic", "kind_of_order_is_decided_in_this_method": false}, "notes_on_the_results": {"notes": ["HSE06 with spin–orbit coupling isn't set up here for magnets. The change that the coupling makes in r²SCAN+rVV10 would leave a gap of 1.10 eV, but what it does to this partly filled shell there needn't hold in HSE06.", "The remaining notes are on the crystal's structure and ground state.", "The magnetic order is undecided, since the lowest states are too close to rank with confidence.", "The gap depends on the order: in r²SCAN+rVV10 and on the same k-points, another state, with a net moment of 2.0 μB per formula unit, has a gap that is 0.13 eV narrower."]}, "run_times": {"this_property": ["HSE06 single point with band energies, 2 runs (24 atoms, 12 k-points, bands at 4 k-points, spin-polarised): 22 to 39 min each on 32 vCPUs.", "PBEsol+U single point, 2 runs (24 atoms, 6 k-points, spin-polarised): 5.5 to 7.7 min each on 4 vCPUs (Intel Xeon).", "PBEsol+U search for the lowest filling of the orbitals (24 atoms, 6 k-points, spin-polarised, light settings): 11 min on 4 vCPUs (Intel Xeon).", "Together these used 34 vCPU-hours."]}}